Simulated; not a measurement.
{"material": "amorphous SiO₂/largely crystalline HfO₂ with an oxide layer of 50% Ca and 50% Y", "family": "dipole layers between amorphous silica and largely crystalline hafnia", "design": {"dopant": "Ca", "codopant": "Y", "share": 50}, "added_cations_1e14_per_cm2": {"Ca": 3.63, "Y": 3.63}, "method": "Learned potentials made this structure. NEP89 quenched the two films, and PET-MAD relaxed them, and then, with every mass set to 25 u, melted the middle of the stack at 5000 K, held it at 3200 K for 4.5 ps, cooled it to 1400 K in 9 ps and then to 100 K, and relaxed it. r²SCAN at 500 eV (PAW, Γ point, dipole correction) then relaxed it for up to 12 steps, towards 0.12 eV/Å. Atoms tagged 0 stayed where the potentials put them, and those tagged 2 moved as one body. The undoped stacks' and crystalline oxides' values were calculated beforehand in the DFT code, with the same PAW files. A threshold shift is the vacuum step of a blank, which is the same stack with a layer of HfO₂, less this stack's.", "check_against_measurements": "This method missed its check: for six elements, differences between mean shifts were 0.32 V off, where 0.25 was allowed and predicting no change gives 0.44. That supports a large change's direction, and not its size. The other quantities are unchecked. No measured shift was compared for Ca. Measured with Y alone, in other stacks: −0.14 V for 0.1 nm of its oxide, and −0.22 V for 0.7 nm (Zheng et al., IEEE Transactions on Electron Devices, 2022).", "limits": "There is no silicon channel, gate metal or fixed charge, and the layer was put at the interface by hand. The potentials have no explicit long-range electrostatics. PET-MAD's energies favour large dipoles more than r²SCAN's do, so it probably exaggerates differences between layers. The slab's free faces can set its gap. The melt's height is fixed by an assumed volume for each oxide, which the added thickness mostly repeats.", "note": "This is one small glass. Its step scatters from glass to glass by 0.6 to 1.2 V, depending on the layer, so only the mean of many is a prediction. A state's shares are as the DFT code divides it among the atoms, and another division would give other shares.", "zero_of_the_shifts": "The blank only adds HfO₂ to HfO₂, which should shift nothing, yet its vacuum step lies 0.26 ± 0.05 V from that of the stack with no layer, for an unknown cause. So the zero of these shifts is unsure by about that much, and those from the blank were mostly more negative than the measured ones.", "threshold_shift_of_all_cells_V": {"mean": -0.735, "standard_error": 0.08, "cells": 128, "mean_from_the_stack_with_no_layer": -0.47}, "r2SCAN": {"vacuum_step_hafnia_less_silica_eV": -0.098, "slab_gap_eV": 4.088, "highest_filled_state_shares": {"O": 0.95, "Si": 0.0, "Hf": 0.05, "Y": 0.0, "Ca": 0.0}, "lowest_empty_state_shares": {"O": 0.63, "Si": 0.14, "Hf": 0.12, "Y": 0.05, "Ca": 0.05}, "threshold_shift_V": -1.529, "largest_force_left_eV_per_angstrom": 0.054, "dopants": {"Ca": {"effective_coordination_number": 5.76, "oxygen_bond_angstrom": 2.412, "share_of_its_oxygens_on_Si": 0.55, "share_of_its_oxygens_on_Hf": 0.5}, "Y": {"effective_coordination_number": 5.83, "oxygen_bond_angstrom": 2.29, "share_of_its_oxygens_on_Si": 0.42, "share_of_its_oxygens_on_Hf": 0.63}}, "Si_O_Si_bridges": 42, "oxygens_on_one_Si": 12, "O_O_bonds": 0}, "structure_from_the_learned_potentials": {"cell_angstrom": [10.5, 10.5, 29.0], "elements": "O O O Si O Si Si Si O O O O O O Si O Si Si O O O O O O Si O Si O O Si Si Si O Si O O O Si Si O O O O O O O O Si O O O Si O Si O O O O O O Si O Si O Si O Si O Si O Si O O O O O O O Hf O O O O O O Hf Hf Hf O Hf O Hf O O Hf O O O O O O O O O O Hf O O Hf O O O O Hf O Hf Hf O O O O Hf O Hf O O Hf O O O Hf Hf O O Hf Hf Hf Hf O Hf Hf O O Hf Y O Ca Y O Ca O O O O Y O O O Ca Ca O Y", "tags": "101000111111111001111000110001010101111100111011101011100000001001110000112112112122122211111222121211211222112211112222212112211111212222212221111111111111111111", "positions_angstrom": [[1.862, 5.788, 10.302], [4.009, 0.845, 5.878], [10.182, 0.758, 15.576], [4.506, 9.771, 5.993], [3.148, 3.468, 6.345], [2.521, 4.906, 6.942], [3.192, 4.996, 9.894], [9.428, 2.926, 9.295], [3.661, 1.806, 12.691], [0.529, 2.765, 9.497], [7.768, 1.397, 15.091], [9.448, 8.049, 15.016], [2.574, 9.825, 12.772], [9.72, 6.159, 10.558], [9.483, 3.466, 12.21], [4.399, 2.02, 8.238], [7.486, 9.611, 6.184], [4.77, 1.115, 9.645], [1.381, 1.38, 11.563], [3.44, 0.493, 10.376], [5.497, 2.342, 18.277], [7.993, 0.663, 6.043], [10.472, 0.589, 6.427], [8.596, 8.468, 5.77], [5.268, 1.655, 12.442], [5.44, 7.916, 11.657], [9.773, 7.464, 6.326], [3.448, 8.718, 5.282], [9.188, 4.302, 8.455], [2.821, 0.659, 11.893], [3.411, 1.947, 6.94], [8.458, 6.168, 11.572], [0.634, 7.739, 5.436], [9.211, 1.129, 14.317], [2.069, 1.305, 7.599], [5.574, 0.098, 12.758], [0.557, 3.801, 11.897], [8.086, 7.672, 14.212], [1.396, 2.865, 10.847], [7.081, 6.059, 10.771], [2.666, 6.396, 6.234], [0.243, 10.16, 8.823], [8.912, 8.962, 10.229], [2.851, 3.486, 10.463], [9.466, 2.57, 13.542], [9.349, 5.873, 6.253], [5.782, 10.258, 9.617], [0.724, 6.689, 10.92], [0.843, 8.152, 10.21], [8.902, 1.745, 8.321], [5.528, 1.99, 10.83], [9.834, 4.478, 6.967], [4.509, 5.625, 10.568], [6.424, 2.411, 15.056], [6.812, 7.81, 16.878], [1.863, 9.152, 7.122], [10.144, 7.732, 7.903], [6.03, 9.548, 5.411], [9.42, 3.087, 6.161], [0.948, 4.583, 7.115], [9.185, 1.55, 6.721], [3.348, 5.159, 8.299], [5.634, 6.803, 10.514], [7.209, 9.273, 7.747], [2.166, 7.961, 6.007], [6.077, 2.623, 13.454], [10.123, 8.719, 9.224], [8.489, 7.48, 12.58], [1.078, 0.036, 7.483], [4.611, 9.432, 7.59], [5.838, 8.989, 8.545], [5.655, 7.423, 8.933], [5.471, 5.764, 18.071], [4.664, 6.613, 15.477], [1.659, 4.326, 23.666], [8.541, 2.289, 18.436], [8.215, 7.711, 19.55], [4.098, 0.817, 23.716], [9.901, 0.858, 17.842], [9.123, 0.003, 13.172], [1.694, 2.579, 21.709], [2.741, 6.924, 17.875], [1.658, 0.826, 23.662], [6.91, 7.82, 23.667], [0.26, 2.783, 17.423], [5.535, 4.32, 22.193], [0.287, 4.322, 22.191], [8.204, 6.069, 23.291], [0.3, 4.462, 20.023], [9.587, 4.231, 18.453], [3.182, 9.88, 18.492], [1.521, 5.987, 19.467], [8.169, 4.388, 19.894], [4.1, 4.319, 23.717], [5.535, 0.818, 22.194], [9.348, 0.822, 23.718], [1.447, 4.671, 15.278], [1.696, 9.57, 21.708], [2.634, 1.195, 15.94], [9.351, 4.321, 23.716], [8.334, 10.059, 17.938], [3.028, 4.805, 19.719], [9.667, 2.573, 21.901], [1.743, 7.45, 15.071], [0.292, 5.78, 17.807], [8.202, 9.568, 23.292], [9.672, 9.574, 21.903], [4.418, 2.568, 21.903], [7.029, 9.428, 19.554], [3.561, 4.275, 16.66], [6.945, 6.071, 21.707], [9.67, 6.071, 21.897], [0.745, 7.84, 19.985], [6.963, 2.607, 19.642], [5.673, 7.88, 19.914], [6.528, 5.811, 16.251], [8.2, 2.57, 23.293], [4.42, 9.568, 21.9], [6.946, 9.565, 21.71], [6.91, 4.323, 23.663], [1.66, 7.819, 23.66], [4.174, 0.864, 17.389], [1.696, 6.067, 21.704], [2.821, 6.097, 16.064], [5.455, 1.354, 15.801], [4.42, 6.068, 21.9], [0.284, 0.824, 22.193], [6.371, 0.768, 20.186], [0.523, 9.582, 17.676], [5.712, 4.254, 20.088], [1.492, 9.624, 19.476], [1.987, 2.96, 16.464], [9.352, 7.819, 23.713], [0.256, 0.664, 19.747], [0.287, 7.82, 22.188], [5.538, 7.818, 22.193], [2.951, 6.068, 23.289], [2.95, 2.57, 23.292], [4.1, 7.818, 23.717], [7.032, 6.056, 19.528], [2.952, 9.567, 23.291], [6.944, 2.569, 21.71], [6.907, 0.819, 23.663], [4.3, 4.0, 18.56], [6.81, 9.934, 16.159], [0.814, 6.984, 12.489], [7.323, 9.579, 11.699], [4.604, 8.789, 13.721], [8.797, 4.898, 12.575], [1.625, 9.687, 15.686], [8.812, 2.896, 10.82], [6.869, 8.732, 14.193], [4.354, 9.412, 15.842], [2.981, 2.362, 18.172], [4.656, 8.059, 17.789], [7.77, 6.176, 14.696], [5.712, 10.008, 18.051], [8.101, 5.55, 17.658], [9.352, 7.736, 17.61], [0.253, 9.333, 12.182], [6.574, 3.829, 15.753], [0.142, 6.174, 14.365]]}, "structure_after_r2SCAN": {"cell_angstrom": [10.5, 10.5, 29.0], "elements": "O O O Si O Si Si Si O O O O O O Si O Si Si O O O O O O Si O Si O O Si Si Si O Si O O O Si Si O O O O O O O O Si O O O Si O Si O O O O O O Si O Si O Si O Si O Si O Si O O O O O O O Hf O O O O O O Hf Hf Hf O Hf O Hf O O Hf O O O O O O O O O O Hf O O Hf O O O O Hf O Hf Hf O O O O Hf O Hf O O Hf O O O Hf Hf O O Hf Hf Hf Hf O Hf Hf O O Hf Y O Ca Y O Ca O O O O Y O O O Ca Ca O Y", "tags": "101000111111111001111000110001010101111100111011101011100000001001110000112112112122122211111222121211211222112211112222212112211111212222212221111111111111111111", "positions_angstrom": [[1.95, 5.87, 10.318], [4.009, 0.845, 5.878], [10.185, 0.83, 15.307], [4.506, 9.771, 5.993], [3.148, 3.468, 6.345], [2.521, 4.906, 6.942], [3.223, 5.001, 9.892], [9.429, 2.929, 9.277], [3.627, 1.866, 12.594], [0.529, 2.755, 9.428], [7.765, 1.536, 14.916], [9.374, 8.283, 14.818], [2.516, 9.859, 12.7], [9.754, 6.187, 10.421], [9.509, 3.582, 12.122], [4.399, 2.02, 8.238], [7.486, 9.611, 6.184], [4.754, 1.113, 9.613], [1.355, 1.418, 11.507], [3.42, 0.492, 10.327], [5.389, 2.534, 17.925], [7.993, 0.663, 6.043], [10.472, 0.589, 6.427], [8.596, 8.468, 5.77], [5.232, 1.715, 12.336], [5.424, 7.911, 11.579], [9.773, 7.464, 6.326], [3.448, 8.718, 5.282], [9.188, 4.302, 8.455], [2.786, 0.693, 11.834], [3.411, 1.947, 6.94], [8.504, 6.256, 11.449], [0.634, 7.739, 5.436], [9.183, 1.241, 14.109], [2.069, 1.305, 7.599], [5.515, 0.162, 12.636], [0.575, 3.876, 11.777], [8.054, 7.823, 14.008], [1.392, 2.884, 10.778], [7.117, 6.069, 10.691], [2.666, 6.396, 6.234], [0.243, 10.16, 8.823], [8.861, 8.959, 10.147], [2.847, 3.493, 10.401], [9.494, 2.712, 13.456], [9.349, 5.873, 6.253], [5.776, 10.266, 9.597], [0.737, 6.708, 10.878], [0.841, 8.19, 10.203], [8.902, 1.745, 8.321], [5.505, 2.038, 10.732], [9.834, 4.478, 6.967], [4.575, 5.562, 10.543], [6.42, 2.544, 14.844], [6.675, 7.968, 16.568], [1.863, 9.152, 7.122], [10.144, 7.732, 7.903], [6.03, 9.548, 5.411], [9.42, 3.087, 6.161], [0.948, 4.583, 7.115], [9.185, 1.55, 6.721], [3.348, 5.159, 8.299], [5.656, 6.776, 10.48], [7.209, 9.273, 7.747], [2.166, 7.961, 6.007], [6.091, 2.731, 13.246], [10.114, 8.725, 9.214], [8.499, 7.606, 12.4], [1.078, 0.036, 7.483], [4.611, 9.432, 7.59], [5.838, 8.989, 8.545], [5.655, 7.423, 8.933], [5.351, 5.948, 17.708], [4.622, 6.766, 15.007], [1.555, 4.528, 23.28], [8.447, 2.466, 18.08], [8.108, 7.897, 19.209], [3.994, 1.019, 23.33], [9.82, 1.04, 17.5], [9.029, 0.162, 12.934], [1.59, 2.782, 21.324], [2.674, 7.045, 17.494], [1.554, 1.028, 23.277], [6.807, 8.023, 23.281], [0.152, 2.958, 17.03], [5.432, 4.522, 21.807], [0.183, 4.525, 21.805], [8.1, 6.272, 22.905], [0.185, 4.675, 19.613], [9.474, 4.402, 18.073], [3.096, 10.057, 18.17], [1.414, 6.175, 19.062], [8.07, 4.574, 19.523], [3.997, 4.521, 23.331], [5.431, 1.021, 21.808], [9.244, 1.024, 23.333], [1.43, 4.796, 14.944], [1.592, 9.773, 21.323], [2.602, 1.366, 15.608], [9.247, 4.523, 23.33], [8.254, 10.23, 17.606], [2.899, 4.99, 19.36], [9.563, 2.776, 21.515], [1.653, 7.584, 14.832], [0.182, 5.95, 17.351], [8.098, 9.771, 22.906], [9.568, 9.776, 21.517], [4.315, 2.771, 21.517], [6.938, 9.624, 19.206], [3.534, 4.406, 16.293], [6.842, 6.274, 21.321], [9.566, 6.274, 21.511], [0.642, 8.027, 19.585], [6.866, 2.802, 19.271], [5.575, 8.074, 19.557], [6.441, 5.969, 15.942], [8.097, 2.773, 22.908], [4.316, 9.77, 21.515], [6.843, 9.768, 21.324], [6.806, 4.525, 23.277], [1.556, 8.022, 23.274], [4.102, 1.047, 17.086], [1.593, 6.27, 21.318], [2.81, 6.224, 15.685], [5.412, 1.482, 15.515], [4.317, 6.271, 21.514], [0.181, 1.027, 21.807], [6.268, 0.968, 19.808], [0.45, 9.764, 17.364], [5.612, 4.456, 19.707], [1.403, 9.827, 19.144], [1.923, 3.105, 16.134], [9.248, 8.021, 23.327], [0.163, 0.868, 19.395], [0.184, 8.022, 21.802], [5.435, 8.02, 21.808], [2.848, 6.27, 22.903], [2.846, 2.773, 22.906], [3.996, 8.02, 23.331], [6.938, 6.25, 19.17], [2.848, 9.77, 22.905], [6.84, 2.772, 21.324], [6.804, 1.022, 23.277], [4.186, 4.184, 18.225], [6.739, 10.079, 15.858], [0.712, 6.971, 12.443], [7.279, 9.685, 11.591], [4.518, 8.766, 13.546], [8.85, 5.019, 12.486], [1.678, 9.806, 15.45], [8.804, 2.951, 10.785], [6.815, 8.834, 13.939], [4.23, 9.542, 15.584], [2.869, 2.538, 17.853], [4.55, 8.237, 17.498], [7.815, 6.311, 14.49], [5.626, 10.186, 17.721], [8.002, 5.751, 17.316], [9.311, 7.972, 17.334], [0.178, 9.303, 12.21], [6.562, 3.971, 15.518], [-0.018, 6.256, 14.35]]}, "run_times": ["melt and quench of 2 cells with the learned potential PET-MAD, 64 runs (162 atoms): 2,284 to 5,014 s each on 4 vCPUs (AMD EPYC, Intel Xeon).", "r²SCAN relaxation, 128 runs (162 atoms): 101 to 951 s each on 16 vCPUs (AMD EPYC, Intel Xeon).", "HSE06 single point, 4 runs (162 atoms): 421 to 576 s each on 16 vCPUs (AMD EPYC)."]}